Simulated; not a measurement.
{"formula": "CdSiAs2", "space_group": "I-42d", "property": "relaxed structure and ground state", "method": {"name": "MS2", "program": "VASP 6.6.1", "in_general": "The crystal is relaxed with density functional theory in VASP, a plane-wave PAW code, using MS2, a meta-GGA functional, with spin. DFT starts from a learned potential's guess (PET-MAD or PET-OMat) where that lies near the starting structure, and from the starting structure too where the guess goes far. A few collinear magnetic orders are tried wherever a moment survives, and the relaxation keeps the starting symmetry unless such an order lowers it. All this is at 0 K, for perfectly ordered crystals, without zero-point energy, spin–orbit coupling, a Hubbard U or long-range dispersion forces. VASP gives the energies, forces and stresses, and our own optimiser moves the atoms and the cell, with the stress corrected for the finite cutoff. In our tests, runs on one structure settled in states up to 0.17 eV per atom apart, and volumes were up to 8% too small."}, "structure": {"cell": {"a": 5.88, "c": 10.847}, "sites": [["Cd", "4a", 0, 0, 0], ["Si", "4b", 0, 0, 0.5], ["As", "8d", 0.2916, 0.25, 0.125]], "relaxed_in": "MS2", "starting_structure": "a calculated one from the Materials Project", "before_relaxation": {"space_group": "I-42d", "cell": {"a": 5.915, "c": 10.983}, "sites": [["Cd", "4a", 0, 0, 0], ["Si", "4b", 0, 0, 0.5], ["As", "8d", 0.2907, 0.25, 0.125]]}}, "values": {"volume_Å3_per_atom": 23.44, "density_g_per_cm3": 5.14, "formation_energy_eV_per_atom": -0.12, "band_gap_eV": 1.31, "least_direct_gap_eV": 1.31, "magnetic_order": "none"}, "notes_on_the_results": {"notes": ["Relaxed CdSiAs₂: space group I-42d, 8 atoms in the primitive cell, 23.44 Å³ per atom, 5.14 g/cm³", "Neighbours: Cd has 4 As at 2.63 Å [CdAs₄ tetrahedron, angles 105 to 118°]. Si has 4 As at 2.35 Å [SiAs₄ tetrahedron]. As has 2 Si at 2.35 Å (117° apart) and 2 Cd at 2.63 Å. The shortest Cd–Cd distance is 4.00 Å, Cd–Si 4.00 Å and Si–Si 4.00 Å.", "Formation energy: −0.120 eV per atom, from hcp Cd (space group P6_3/mmc), Si (space group Fd-3m) and grey As (space group R-3m).", "Magnetism: no moments survive from a start with parallel spins.", "Band gap (MS2): 1.31 eV, direct, at Γ."]}, "run_times": {"this_calculation": ["VASP, MS2 single point, 2 runs (8 atoms): 1.9 min (5×5×5 k-mesh) and 4.6 min (3×3×3 k-mesh, spin-polarised, light settings) on 4 vCPUs (AMD EPYC).", "The learned potential PET-OMat, finite-difference Hessian to precondition DFT's relaxation (8 atoms): 9 s on 4 vCPUs (AMD EPYC).", "VASP, MS2 relaxation (8 atoms, 3×3×3 k-mesh, 3 steps): 7.0 min on 4 vCPUs (AMD EPYC).", "VASP, MS2 single point with band energies (8 atoms, 75 k-points, bands at 49 k-points): 8.2 min on 4 vCPUs (AMD EPYC).", "Together these used 87 vCPU-minutes."]}}